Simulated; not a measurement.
{"formula": "K3PbMn2F9", "space_group": "P-3m1", "property": "refractive index and optical absorption", "method": {"name": "r²SCAN+U by independent particles, moved to HSE06's gap, without excitons, local fields, phonons or spin–orbit coupling", "program": "dft", "known_error": "We have no test on magnets, and in our tests on 54 other crystals with direct gaps over 1.2 eV, it missed the refractive index measured below the gap by 3% on average."}, "notes": ["In a magnet one shift for all transitions is crude, and those within an ion's own shell, which colour many such crystals, are missing. If p, d or f levels of Pb form a band edge, spin–orbit coupling mixes them, which can brighten a weak or forbidden transition, though not one that parity forbids.", "Spin–orbit coupling, which is left out, narrows the band gap by an estimated 0.33 eV, and may move the onsets by as much.", "The onsets share the error of HSE06's gap. In our tests on 44 magnetic insulators of 3d metals, HSE06 missed the measured gap, mostly an edge of absorption, by 0.7 eV on average, and was usually too wide.", "The remaining notes are on the crystal's structure and ground state.", "In our tests on five chlorides and bromides, the gap in r²SCAN with a U was up to 1.5 eV too narrow. We have tested no fluoride, whose gap may be several eV too narrow.", "With spin–orbit coupling a gap in r²SCAN+U is usually too narrow, so it needn't be nearer the real one than the gap without.", "r²SCAN+U can choose the wrong magnetic order, or give one to a crystal that really has none."], "values": {"refractive_index_at_long_wavelengths": 1.53, "electronic_permittivity": 2.34, "refractive_index_at_589_nm": 1.55, "refractive_index_at_589_nm_by_polarisation": {"across c": 1.55, "along c": 1.56}, "birefringence_at_long_wavelengths": 0.014, "birefringence_at_589_nm": 0.012, "abbe_number": 37, "onset_of_direct_absorption_at_1_per_μm_eV": 4.64, "onset_above_band_gap_eV": 0.11, "onset_of_direct_absorption_at_10_per_μm_eV": 4.67, "direct_absorption_at_589_nm_per_μm": 0, "efficiency_of_an_ideal_solar_cell_0.5_μm_thick_by_direct_absorption_percent": 0.0}, "structure": {"cell": {"a": 6.035, "c": 8.056}, "sites": [["K", "1a", 0, 0, 0], ["K", "2d", "1/3", "2/3", 0.2694], ["Pb", "1b", 0, 0, 0.5], ["Mn", "2d", "1/3", "2/3", 0.8456], ["F", "3e", 0.5, 0, 0], ["F", "6i", 0.1689, 0.8311, 0.7026]], "relaxed_in": "r²SCAN+U (U = 1.7 eV on Mn)", "starting_structure": "a calculated one from the Alexandria database"}, "ground_state": {"method": "r²SCAN+U", "program": "dft", "energy_above_hull_meV_per_atom": 46, "magnetic_order": "antiferromagnetic"}, "notes_on_the_results": {"notes": ["Every transition is moved up by 0.93 eV, which makes the least direct gap 4.64 eV, as in HSE06. The band gap in HSE06 is 4.54 eV, and without phonons nothing is absorbed between the two.", "The transition across r²SCAN+U's least direct gap, at M, is weak: its Kane energy 2|p|²/m is 0.46 eV, as a mean over polarisations (0.63 across c and 0.12 along c). The first transition at that point whose mean Kane energy is 1 eV or more lies 2.00 eV higher. But absorption is strong just above that gap, so the transition across the least direct gap doesn't describe the edge.", "Up to 12 eV, the mean ε₂, smoothed by 0.1 eV, has 6 peaks, of which the lowest in energy and the most prominent are 0.93 at 4.8 eV, 2.1 at 6.9 eV, 1.6 at 8.8 eV and 1.5 at 10.3 eV."]}, "run_times": {"this_property": ["HSE06 single point with band energies (15 atoms, 18 k-points, bands at 2 k-points, spin-polarised): 21 s on 16 vCPUs (AMD EPYC).", "r²SCAN+U single point with independent-particle optics (15 atoms, 144 k-points, 129 bands, k·p interpolation between the k-points, spin-polarised): 69 s on 4 vCPUs (AMD EPYC).", "r²SCAN+U single point with independent-particle optics (15 atoms, 144 k-points, 1 k-point for the optics, 39 empty bands, spin-polarised): 47 s on 4 vCPUs (AMD EPYC).", "Together these used 13 vCPU-minutes."]}}